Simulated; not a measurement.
{"formula": "Sr3LaTe4", "space_group": "Cmmm", "property": "electric field gradients and quadrupole couplings", "method": {"name": "r²SCAN+rVV10", "program": "dft", "known_error": "In our tests on 74 crystals, 83 quadrupole couplings of various elements lay typically 10% from the measured ones, and within 25% four times in five, though small ones can be far off."}, "notes": ["Spin–orbit coupling is left out, which can move the gradients at and beside Te. In our tests it moved some heavy elements' by next to nothing, and Bi's in Bi₂Se₃ by over half."], "caution": "Some of these results are doubtful; see the notes after them.", "structure": {"cell": {"a": 9.352, "b": 13.191, "c": 4.646}, "sites": [["Sr", "2a", 0, 0, 0], ["Sr", "4f", 0.25, 0.25, 0.5], ["La", "2b", 0.5, 0, 0], ["Te", "4h", 0.2537, 0, 0.5], ["Te", "4i", 0, 0.2524, 0]], "relaxed_in": "r²SCAN+rVV10", "starting_structure": "a calculated one from the Alexandria database"}, "values": {"sites": null}, "ground_state": {"method": "r²SCAN+rVV10", "program": "dft", "energy_above_hull_meV_per_atom": 33, "magnetic_order": "none"}, "notes_on_the_results": {"notes": ["The gradients are for atoms at rest. Vzz is the tensor's principal value of largest size, in 10²¹ V/m², and η its asymmetry. C_Q is the size of eQVzz/h, for ¹³⁹La, which has spin 7/2 and Q = +206 mb (Stone, IAEA, INDC(NDS)-0833, 2021). A site's number counts its element's sites in the structure's order. None is given as a value, since a gradient at La didn't settle.", "The gradient at La didn't settle, since its Vzz of about +0.34 changes by 0.14 on a coarser mesh of k-points.", "Vzz at other sites: Sr1 −0.14, Sr2 +0.32, Te1 −1.37, Te2 +1.79.", "At another element's site that isn't called unsure, a coarser mesh of k-points may change the gradient by up to a quarter, or by 0.04 × 10²¹ V/m² where it is small."]}, "run_times": {"this_property": ["r²SCAN+rVV10 single point with electric field gradients, 2 runs (8 atoms): 20 s (704 k-points) and 30 s (1,400 k-points) on 16 vCPUs (AMD EPYC)."]}}